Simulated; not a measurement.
{"material": "RuSb on β-Ga₂O₃(001)", "family": "contacts to zinc oxide and gallium oxide", "design": {"semiconductor": "beta-Ga2O3", "face": "(001)", "contact": "RuSb"}, "name": "RuSb on β-Ga₂O₃(001)", "semiconductor": "beta-Ga2O3", "semiconductor_face": "(001)", "contact": "RuSb", "contact_structure": "relaxed from COD 9009912", "contact_space_group": "Pnma", "spin": "none, so any magnetic order is left out", "terminating_element": null, "segregated_element": null, "method": "Periodic cells of alternating semiconductor and contact, each with two interfaces and its own orientation of the contact, which takes the strain. The learned potential PET-MAD chose each cell's endings and arrangement. The DFT code then relaxed all but the semiconductor's middle in r²SCAN (PAW, 480 eV). A barrier joins r²SCAN's Fermi level to the bulk's HSE06 band edges through the electrostatic potential in that middle. It and the interface energy are means of the cell's two interfaces. The interface energy is against the bulk semiconductor and the strained contact, whose strain energy is the learned potential's, at the chemical potentials given, which are in the middle of any range that is left free, and against the pure element for any added atoms. That with no reservoir has each cell at the potentials that favour it least, of those that the two crystals allow. A relaxation has settled once its forces are under 0.12 eV/Å and the next step promises under 0.03 eV, or once they are under 0.35 eV/Å and two steps have gained under 0.03 eV.", "check_against_measurements": {"summary": "This method failed its comparison with measurements on such contacts. Against published electron barriers of 28 contacts on ZnO and β-Ga₂O₃, it was 0.57 eV off (root mean square), and 0.28 eV too low on average. The difference between two contacts was 0.75 eV off, which is worse than the 0.25 eV of predicting none, as it makes barriers vary with the metal far more than measured ones do. Compounds and interface energies are unchecked. That comparison came before the search was made to favour stoichiometric faces, and a rerun of most of its cases was still worse than predicting none. The calculated gaps of ZnO and β-Ga₂O₃ are only 2.50 and 4.19 eV, against a measured 3.35 (as quoted in Allen's thesis, University of Canterbury, 2008) and 4.88 (as quoted by Mock et al., Physical Review B 96, 245205, 2017), so hole barriers are probably too low. So these values are this method's, and aren't known to be a real contact's.", "properties": {}}, "notes": ["with one cell, the barrier is that of the arrangement found, and another search could give a different one", "every interface is clean and at 0 K; the search lets the outer 3 to 4 Å of each crystal mix, which for a reactive metal can take up most or all of the contact, as that may be only 11 Å thick", "the search is short and can miss the lowest arrangement, and the barriers have no image lowering or band bending", "the k-mesh is shifted to leave out the zone's centre, so states at a band's very edge aren't sampled; a negative barrier means that the Fermi level lies in the band, and its size is rough", "in choosing the cells, any more or less O than a stoichiometric face has was priced at whichever end of the semiconductor's range of chemical potentials favours it least"], "caution": "Some of these results are doubtful; see the notes after them.", "electron_barrier_eV": 0.89, "hole_barrier_eV": 3.29, "hse06_band_gap_eV": 4.19, "interface_energy_J_per_m2": 1.64, "interface_energy_with_no_reservoir_J_per_m2": 1.72, "values_are": "means over the cells", "cells_without_a_result": 0, "barrier_standard_error_eV": 0.27, "barrier_standard_error_is": "from the 0.27 eV by which such a contact's cells usually scatter", "chemical_potentials_against_the_elements_eV": {"Ga": -2.61, "O": -1.74, "Ru": -0.15, "Sb": -0.15}, "cells": [{"contact_face": "(001)", "contact_strains_percent": [7.0, 3.4], "area_angstrom2": 74.5, "formula": "Ga64O96Ru25Sb30", "electron_barrier_eV": 0.89, "hole_barrier_eV": 3.29, "interface_energy_J_per_m2": 1.64, "rough_electron_barriers_at_the_semiconductors_upper_and_lower_faces_from_the_field_in_its_middle_eV": [0.65, 1.14], "k_mesh": [4, 2, 1], "largest_force_eV_per_angstrom": 0.024, "relaxation_settled": true, "thickest_mixed_layer_angstrom": 0.0, "contact_atoms": 55, "contact_atoms_over_3.6_angstrom_from_the_semiconductors": 39, "structure_from_the_learned_potential": {"lattice_angstrom": [[-6.077, 0.0, 0.0], [0.0, -12.256, 0.0], [-1.728, 0.965, 37.855]], "species": ["Sb", "Sb", "Sb", "Ru", "Ru", "Ru", "Ru", "Ru", "Ru", "Sb", "Sb", "Sb", "Sb", "Sb", "Sb", "Ru", "O", "O", "O", "O", "Ga", "Ga", "Ga", "O", "O", "Ga", "O", "O", "Ga", "Ga", "Ga", "Ga", "O", "O", "O", "O", "O", "O", "O", "O", "Ga", "Ga", "Ga", "Ga", "O", "O", "O", "O", "Ga", "Ga", "Ga", "Ga", "O", "O", "O", "O", "O", "O", "O", "O", "Ga", "Ga", "Ga", "Ga", "O", "O", "O", "O", "Ga", "Ga", "Ga", "Ga", "O", "O", "O", "O", "O", "O", "O", "O", "Ga", "Ga", "Ga", "Ga", "O", "O", "O", "O", "Ga", "Ga", "Ga", "Ga", "O", "O", "O", "O", "O", "O", "O", "O", "Ga", "Ga", "Ga", "Ga", "O", "O", "O", "O", "Ga", "Ga", "Ga", "Ga", "O", "O", "O", "O", "O", "O", "O", "O", "Ga", "Ga", "Ga", "Ga", "O", "O", "O", "O", "Ga", "Ga", "Ga", "Ga", "O", "O", "O", "O", "O", "O", "O", "O", "Ga", "Ga", "Ga", "Ga", "O", "O", "O", "O", "Ga", "Ga", "Ga", "Ga", "O", "O", "O", "O", "O", "O", "O", "O", "Ga", "Ga", "Ga", "O", "Ga", "O", "O", "Ga", "O", "Ga", "Ga", "Ga", "O", "O", "O", "O", "Sb", "Sb", "Sb", "Sb", "Sb", "Sb", "Ru", "Ru", "Ru", "Ru", "Ru", "Ru", "Sb", "Sb", "Sb", "Sb", "Sb", "Sb", "Ru", "Ru", "Ru", "Ru", "Ru", "Ru", "Sb", "Sb", "Sb", "Sb", "Sb", "Sb", "Ru", "Ru", "Ru", "Ru", "Ru", "Ru", "Sb", "Sb", "Sb"], "cartesian_positions_angstrom": [[-1.736, -7.617, -15.486], [-1.668, -11.781, -15.415], [-1.657, -3.622, -15.302], [-5.865, -1.586, -14.71], [-5.964, -9.605, -14.655], [-5.962, -5.759, -14.499], [-3.051, -9.713, -14.381], [-3.059, -5.619, -14.186], [-2.925, -1.496, -14.124], [-4.674, -11.704, -13.699], [-4.713, -3.679, -13.422], [-4.528, -7.799, -13.196], [-1.367, -9.293, -12.546], [-1.427, -6.359, -12.265], [-1.285, -1.222, -12.193], [-4.802, -1.491, -12.012], [-1.516, -12.054, -10.74], [-0.143, -5.978, -10.723], [-2.84, -6.052, -10.725], [-4.579, -12.239, -10.622], [-4.541, -8.799, -10.374], [-3.144, -2.697, -10.267], [-6.015, -2.763, -10.151], [-1.554, -3.684, -10.003], [-3.102, -9.897, -9.942], [-1.493, -9.032, -9.893], [-5.961, -9.898, -9.867], [-4.544, -3.882, -9.82], [-4.521, -5.74, -9.641], [-3.07, -11.835, -9.525], [-6.051, -11.824, -9.482], [-1.519, -5.549, -9.389], [-4.551, -7.537, -8.964], [-3.026, -1.453, -8.822], [-0.026, -1.46, -8.778], [-1.506, -7.599, -8.775], [-1.522, -11.592, -8.17], [-0.011, -5.515, -8.114], [-3.027, -5.523, -8.111], [-4.551, -11.642, -8.092], [-1.525, -1.311, -7.434], [-0.007, -7.399, -7.41], [-3.026, -7.403, -7.409], [-4.56, -1.276, -7.396], [-3.032, -9.319, -7.146], [-1.521, -3.223, -7.136], [-0.005, -9.315, -7.123], [-4.561, -3.187, -7.096], [-4.557, -10.296, -6.803], [-3.05, -4.181, -6.794], [-6.071, -4.186, -6.788], [-1.519, -10.32, -6.788], [-4.556, -7.067, -6.291], [-3.025, -0.914, -6.267], [-1.519, -7.031, -6.255], [-0.018, -0.905, -6.262], [-4.556, -10.763, -5.036], [-3.042, -4.658, -5.031], [-1.521, -10.778, -5.03], [0.002, -4.661, -5.027], [-4.557, -7.505, -4.484], [-3.038, -1.377, -4.484], [-1.519, -7.505, -4.484], [0.0, -1.377, -4.484], [-4.557, -2.371, -4.196], [-3.038, -8.498, -4.196], [-1.519, -2.371, -4.196], [0.0, -8.498, -4.196], [-4.557, -4.28, -3.866], [-3.038, -10.408, -3.866], [-1.519, -4.28, -3.866], [0.0, -10.408, -3.866], [-4.557, -6.171, -3.178], [-3.038, -0.043, -3.178], [-1.519, -6.171, -3.178], [0.0, -0.043, -3.178], [-4.557, -10.242, -2.462], [-3.038, -4.115, -2.462], [-1.519, -10.242, -2.462], [0.0, -4.115, -2.462], [-4.557, -12.133, -1.775], [-3.038, -6.005, -1.775], [-1.519, -12.133, -1.775], [0.0, -6.005, -1.775], [-4.557, -1.787, -1.445], [-3.038, -7.915, -1.445], [-1.519, -1.787, -1.445], [0.0, -7.915, -1.445], [-4.557, -8.908, -1.156], [-3.038, -2.78, -1.156], [-1.519, -8.908, -1.156], [0.0, -2.78, -1.156], [-4.557, -5.652, -0.616], [-3.038, -11.78, -0.616], [-1.519, -5.652, -0.616], [0.0, -11.78, -0.616], [-4.557, -9.376, 0.616], [-3.038, -3.248, 0.616], [-1.519, -9.376, 0.616], [0.0, -3.248, 0.616], [-4.557, -6.119, 1.156], [-3.038, -12.247, 1.156], [-1.519, -6.119, 1.156], [0.0, -12.247, 1.156], [-4.557, -0.985, 1.445], [-3.038, -7.113, 1.445], [-1.519, -0.985, 1.445], [0.0, -7.113, 1.445], [-4.557, -2.894, 1.775], [-3.038, -9.022, 1.775], [-1.519, -2.894, 1.775], [0.0, -9.022, 1.775], [-4.557, -4.785, 2.462], [-3.038, -10.913, 2.462], [-1.519, -4.785, 2.462], [0.0, -10.913, 2.462], [-4.557, -8.857, 3.178], [-3.038, -2.729, 3.178], [-1.519, -8.857, 3.178], [0.0, -2.729, 3.178], [-4.557, -10.747, 3.866], [-3.038, -4.619, 3.866], [-1.519, -10.747, 3.866], [0.0, -4.619, 3.866], [-4.557, -0.401, 4.196], [-3.038, -6.529, 4.196], [-1.519, -0.401, 4.196], [0.0, -6.529, 4.196], [-4.557, -7.522, 4.484], [-3.038, -1.394, 4.484], [-1.519, -7.522, 4.484], [0.0, -1.394, 4.484], [-4.552, -4.27, 5.042], [-3.041, -10.363, 5.041], [-1.526, -4.25, 5.025], [0.005, -10.36, 5.045], [-4.566, -7.968, 6.305], [-3.028, -1.831, 6.272], [-1.521, -8.002, 6.271], [0.003, -1.877, 6.247], [-1.531, -4.728, 6.77], [-4.553, -4.753, 6.799], [-3.036, -10.839, 6.804], [-6.07, -10.82, 6.812], [-6.09, -5.726, 7.105], [-1.512, -11.819, 7.096], [-4.555, -11.819, 7.128], [-3.033, -5.726, 7.179], [-4.55, -1.483, 7.377], [-1.515, -1.482, 7.391], [-3.043, -7.633, 7.424], [-6.084, -7.628, 7.438], [-4.505, -3.381, 8.065], [-1.531, -3.407, 8.088], [-3.063, -9.505, 8.155], [-6.075, -9.51, 8.201], [0.001, -1.319, 8.716], [-1.539, -7.483, 8.798], [-3.03, -1.335, 8.898], [-4.56, -7.456, 9.035], [-6.032, -3.29, 9.306], [-1.585, -9.374, 9.518], [-4.536, -9.323, 9.591], [-5.947, -5.13, 9.751], [-3.045, -3.158, 9.604], [-1.58, -11.283, 9.792], [-4.556, -11.254, 9.901], [-0.024, -0.03, 10.026], [-3.0, -5.064, 10.025], [-1.454, -6.025, 9.939], [-4.496, -6.11, 10.462], [-3.06, -0.05, 10.291], [-1.358, -2.935, 10.633], [-4.689, -2.84, 10.65], [-3.025, -9.057, 10.835], [-0.123, -9.101, 10.904], [-0.11, -2.067, 11.995], [-0.488, -7.225, 11.978], [-0.222, -10.862, 12.304], [-3.194, -8.818, 12.959], [-3.032, -0.544, 13.022], [-2.712, -4.674, 13.297], [-4.526, -6.575, 13.338], [-4.495, -2.74, 13.892], [-4.553, -10.796, 14.052], [-1.573, -6.915, 14.256], [-1.719, -10.645, 14.302], [-1.564, -2.508, 14.211], [-5.862, -4.752, 14.943], [-5.832, -0.617, 15.139], [-5.873, -8.745, 15.119], [-3.364, -2.591, 16.299], [-3.456, -6.722, 16.144], [-3.396, -10.794, 16.45], [-1.652, -0.582, 16.903], [-1.662, -4.691, 16.738], [-1.698, -8.747, 16.896], [-4.686, -0.607, 17.57], [-4.68, -4.678, 17.402], [-4.712, -8.684, 17.512], [-0.4, -2.684, 18.153], [-0.454, -6.667, 18.119], [-0.408, -10.778, 18.162], [-2.779, -0.603, 19.398], [-2.808, -4.648, 19.282], [-2.814, -8.746, 19.362], [-4.614, -2.704, 20.053], [-4.623, -6.636, 19.955], [-4.588, -10.771, 19.996], [-1.575, -2.652, 20.65], [-1.575, -6.683, 20.595], [-1.521, -10.797, 20.649], [-5.798, -0.609, 21.22], [-5.952, -4.687, 21.266], [-5.929, -8.692, 21.088]]}, "structure_relaxed_in_r2scan": {"lattice_angstrom": [[-6.077, 0.0, 0.0], [0.0, -12.256, 0.0], [-1.711, 0.759, 37.801]], "species": ["Sb", "Sb", "Sb", "Ru", "Ru", "Ru", "Ru", "Ru", "Ru", "Sb", "Sb", "Sb", "Sb", "Sb", "Sb", "Ru", "O", "O", "O", "O", "Ga", "Ga", "Ga", "O", "O", "Ga", "O", "O", "Ga", "Ga", "Ga", "Ga", "O", "O", "O", "O", "O", "O", "O", "O", "Ga", "Ga", "Ga", "Ga", "O", "O", "O", "O", "Ga", "Ga", "Ga", "Ga", "O", "O", "O", "O", "O", "O", "O", "O", "Ga", "Ga", "Ga", "Ga", "O", "O", "O", "O", "Ga", "Ga", "Ga", "Ga", "O", "O", "O", "O", "O", "O", "O", "O", "Ga", "Ga", "Ga", "Ga", "O", "O", "O", "O", "Ga", "Ga", "Ga", "Ga", "O", "O", "O", "O", "O", "O", "O", "O", "Ga", "Ga", "Ga", "Ga", "O", "O", "O", "O", "Ga", "Ga", "Ga", "Ga", "O", "O", "O", "O", "O", "O", "O", "O", "Ga", "Ga", "Ga", "Ga", "O", "O", "O", "O", "Ga", "Ga", "Ga", "Ga", "O", "O", "O", "O", "O", "O", "O", "O", "Ga", "Ga", "Ga", "Ga", "O", "O", "O", "O", "Ga", "Ga", "Ga", "Ga", "O", "O", "O", "O", "O", "O", "O", "O", "Ga", "Ga", "Ga", "O", "Ga", "O", "O", "Ga", "O", "Ga", "Ga", "Ga", "O", "O", "O", "O", "Sb", "Sb", "Sb", "Sb", "Sb", "Sb", "Ru", "Ru", "Ru", "Ru", "Ru", "Ru", "Sb", "Sb", "Sb", "Sb", "Sb", "Sb", "Ru", "Ru", "Ru", "Ru", "Ru", "Ru", "Sb", "Sb", "Sb", "Sb", "Sb", "Sb", "Ru", "Ru", "Ru", "Ru", "Ru", "Ru", "Sb", "Sb", "Sb"], "cartesian_positions_angstrom": [[-1.823, -7.479, -15.506], [-1.62, -11.77, -15.352], [-1.729, -3.522, -15.331], [-5.867, -1.46, -14.677], [-5.984, -9.576, -14.638], [-6.026, -5.604, -14.519], [-2.966, -9.709, -14.478], [-3.108, -5.467, -14.122], [-2.922, -1.434, -14.092], [-4.661, -11.621, -13.666], [-4.778, -3.561, -13.473], [-4.514, -7.804, -13.215], [-1.383, -9.133, -12.544], [-1.383, -6.252, -12.329], [-1.297, -1.212, -12.159], [-4.816, -1.455, -11.992], [-1.515, -12.05, -10.709], [-0.136, -5.971, -10.725], [-2.816, -6.031, -10.732], [-4.578, -12.186, -10.602], [-4.553, -8.806, -10.374], [-3.141, -2.687, -10.274], [-5.994, -2.764, -10.139], [-1.54, -3.674, -9.962], [-3.12, -9.898, -9.885], [-1.511, -9.034, -9.92], [-5.974, -9.893, -9.83], [-4.531, -3.884, -9.794], [-4.497, -5.74, -9.696], [-3.074, -11.827, -9.51], [-6.049, -11.809, -9.474], [-1.509, -5.543, -9.391], [-4.546, -7.521, -8.955], [-3.031, -1.448, -8.792], [-0.015, -1.453, -8.754], [-1.505, -7.604, -8.773], [-1.521, -11.593, -8.142], [-0.024, -5.511, -8.1], [-3.015, -5.52, -8.102], [-4.553, -11.638, -8.063], [-1.525, -1.295, -7.433], [-0.003, -7.385, -7.428], [-3.023, -7.39, -7.424], [-4.558, -1.268, -7.399], [-3.031, -9.301, -7.109], [-1.521, -3.205, -7.095], [0.0, -9.297, -7.094], [-4.562, -3.18, -7.063], [-4.554, -10.283, -6.802], [-3.049, -4.177, -6.802], [-6.074, -4.18, -6.792], [-1.515, -10.301, -6.789], [-4.553, -7.064, -6.284], [-3.027, -0.909, -6.251], [-1.516, -7.036, -6.248], [-0.015, -0.902, -6.246], [-4.556, -10.748, -5.023], [-3.041, -4.642, -5.022], [-1.52, -10.758, -5.02], [0.002, -4.646, -5.017], [-4.557, -7.505, -4.484], [-3.038, -1.377, -4.484], [-1.519, -7.505, -4.484], [0.0, -1.377, -4.484], [-4.557, -2.371, -4.196], [-3.038, -8.498, -4.196], [-1.519, -2.371, -4.196], [0.0, -8.498, -4.196], [-4.557, -4.28, -3.866], [-3.038, -10.408, -3.866], [-1.519, -4.28, -3.866], [0.0, -10.408, -3.866], [-4.557, -6.171, -3.178], [-3.038, -0.043, -3.178], [-1.519, -6.171, -3.178], [0.0, -0.043, -3.178], [-4.557, -10.242, -2.462], [-3.038, -4.115, -2.462], [-1.519, -10.242, -2.462], [0.0, -4.115, -2.462], [-4.557, -12.133, -1.775], [-3.038, -6.005, -1.775], [-1.519, -12.133, -1.775], [0.0, -6.005, -1.775], [-4.557, -1.787, -1.445], [-3.038, -7.915, -1.445], [-1.519, -1.787, -1.445], [0.0, -7.915, -1.445], [-4.557, -8.908, -1.156], [-3.038, -2.78, -1.156], [-1.519, -8.908, -1.156], [0.0, -2.78, -1.156], [-4.557, -5.652, -0.616], [-3.038, -11.78, -0.616], [-1.519, -5.652, -0.616], [0.0, -11.78, -0.616], [-4.557, -9.376, 0.616], [-3.038, -3.248, 0.616], [-1.519, -9.376, 0.616], [0.0, -3.248, 0.616], [-4.557, -6.119, 1.156], [-3.038, -12.247, 1.156], [-1.519, -6.119, 1.156], [0.0, -12.247, 1.156], [-4.557, -0.985, 1.445], [-3.038, -7.113, 1.445], [-1.519, -0.985, 1.445], [0.0, -7.113, 1.445], [-4.557, -2.894, 1.775], [-3.038, -9.022, 1.775], [-1.519, -2.894, 1.775], [0.0, -9.022, 1.775], [-4.557, -4.785, 2.462], [-3.038, -10.913, 2.462], [-1.519, -4.785, 2.462], [0.0, -10.913, 2.462], [-4.557, -8.857, 3.178], [-3.038, -2.729, 3.178], [-1.519, -8.857, 3.178], [0.0, -2.729, 3.178], [-4.557, -10.747, 3.866], [-3.038, -4.619, 3.866], [-1.519, -10.747, 3.866], [0.0, -4.619, 3.866], [-4.557, -0.401, 4.196], [-3.038, -6.529, 4.196], [-1.519, -0.401, 4.196], [0.0, -6.529, 4.196], [-4.557, -7.522, 4.484], [-3.038, -1.394, 4.484], [-1.519, -7.522, 4.484], [0.0, -1.394, 4.484], [-4.553, -4.279, 5.026], [-3.04, -10.385, 5.031], [-1.524, -4.261, 5.011], [0.004, -10.383, 5.034], [-4.564, -7.983, 6.285], [-3.025, -1.828, 6.264], [-1.521, -8.012, 6.256], [0.005, -1.87, 6.238], [-1.529, -4.737, 6.767], [-4.554, -4.762, 6.796], [-3.033, -10.852, 6.807], [-6.07, -10.834, 6.815], [-6.089, -5.741, 7.059], [-1.511, -11.833, 7.077], [-4.553, -11.833, 7.096], [-3.033, -5.738, 7.119], [-4.547, -1.494, 7.391], [-1.512, -1.496, 7.409], [-3.048, -7.64, 7.431], [-6.077, -7.638, 7.443], [-4.508, -3.383, 8.036], [-1.516, -3.41, 8.066], [-3.059, -9.521, 8.142], [-6.076, -9.522, 8.182], [0.008, -1.326, 8.714], [-1.538, -7.49, 8.768], [-3.019, -1.342, 8.885], [-4.55, -7.468, 8.971], [-6.019, -3.32, 9.301], [-1.588, -9.373, 9.509], [-4.543, -9.324, 9.574], [-5.938, -5.164, 9.706], [-3.043, -3.168, 9.621], [-1.564, -11.281, 9.77], [-4.556, -11.256, 9.848], [-0.013, -0.053, 10.063], [-3.002, -5.079, 9.936], [-1.454, -6.037, 9.927], [-4.474, -6.11, 10.482], [-3.054, -0.036, 10.288], [-1.346, -2.986, 10.62], [-4.68, -2.893, 10.632], [-3.039, -9.06, 10.818], [-0.139, -9.04, 10.87], [-0.14, -2.067, 11.984], [-0.532, -7.166, 12.002], [-0.236, -10.784, 12.272], [-3.212, -8.821, 12.954], [-3.033, -0.524, 12.986], [-2.698, -4.663, 13.498], [-4.516, -6.571, 13.246], [-4.508, -2.725, 13.837], [-4.571, -10.806, 14.022], [-1.6, -6.931, 14.265], [-1.73, -10.669, 14.266], [-1.573, -2.437, 14.169], [-5.806, -4.747, 14.922], [-5.799, -0.637, 15.126], [-5.873, -8.763, 15.111], [-3.433, -2.567, 16.277], [-3.477, -6.763, 16.166], [-3.402, -10.8, 16.41], [-1.643, -0.62, 16.876], [-1.7, -4.669, 16.619], [-1.706, -8.762, 16.866], [-4.685, -0.552, 17.566], [-4.711, -4.694, 17.359], [-4.74, -8.746, 17.502], [-0.44, -2.707, 18.118], [-0.507, -6.662, 18.062], [-0.434, -10.799, 18.162], [-2.78, -0.625, 19.352], [-2.839, -4.65, 19.221], [-2.819, -8.784, 19.332], [-4.651, -2.713, 19.996], [-4.702, -6.636, 19.918], [-4.658, -10.685, 20.138], [-1.615, -2.68, 20.583], [-1.656, -6.682, 20.53], [-1.547, -10.872, 20.6], [-5.802, -0.652, 21.198], [-5.961, -4.703, 21.211], [-6.033, -8.651, 21.054]]}}], "notes_on_the_results": {"notes": ["the search could add or remove atoms at the chemical potentials given, as if from a reservoir, and the interface energy includes what that gained; had the two crystals been their only source, with pure elements left over, the same cells would give 1.72 J/m², or less if those elements reacted in turn", "the valence edge is the highest level on the k-mesh, without spin–orbit coupling, so the gap and the hole barrier may be a little over this method's converged values"]}, "run_times": ["structure search with the learned potential PET-MAD (215 atoms): 1,035 s on 16 vCPUs (AMD EPYC).", "r²SCAN relaxation (215 atoms): 688 s on 16 vCPUs (Intel Xeon).", "r²SCAN single point (215 atoms): 1,265 s on 16 vCPUs (Intel Xeon)."]}